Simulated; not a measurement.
{"formula": "C17H40N8O10", "space_group": "C2", "property": "refractive index and optical absorption", "method": {"name": "r²SCAN+rVV10 by independent particles, moved to HSE06's gap, without excitons, local fields, phonons or spin–orbit coupling", "program": "dft", "known_error": "In our tests on three crystals of molecules or rare-gas atoms the refractive index was 6 to 9% too high, partly because their relaxed cells are denser than the measured ones."}, "notes": ["The onsets rest on HSE06's gap, which is too narrow in such crystals, and leave out excitons, which lower a real edge and so take back much of that error, or reverse it. In our two tests, that gap lay 0.3 and 0.4 eV above the measured edge of absorption.", "The remaining notes are on the crystal's structure and ground state.", "In a crystal of molecules, the gap in r²SCAN+rVV10 was typically 35 to 45% narrower than by G₀W₀ in our tests."], "structure": {"cell": {"a": 18.482, "b": 4.945, "c": 13.491, "beta": 100.75}, "sites": [["C", "2a", 0, 0, 0], ["C", "4c", 0.0338, 0.5744, 0.3493], ["C", "4c", 0.0529, 0.1665, 0.9498], ["C", "4c", 0.076, 0.4619, 0.4495], ["C", "4c", 0.0883, 0.6514, 0.2817], ["C", "4c", 0.1019, 0.9748, 0.9038], ["C", "4c", 0.1349, 0.4215, 0.2522], ["C", "4c", 0.1888, 0.5287, 0.1891], ["C", "4c", 0.2174, 0.3872, 0.7881], ["H", "4c", -0.0063, 0.4261, 0.3126], ["H", "4c", 0.0228, 0.2992, 0.8914], ["H", "4c", 0.0329, 0.8666, 0.0557], ["H", "4c", 0.0351, 0.8983, 0.7018], ["H", "4c", 0.0303, 0.9733, 0.4009], ["H", "4c", 0.0443, 0.7835, 0.5868], ["H", "4c", 0.0568, 0.7438, 0.2132], ["H", "4c", 0.0877, 0.2937, 0.0058], ["H", "4c", 0.0998, 0.2686, 0.2083], ["H", "4c", 0.1244, 0.809, 0.3209], ["H", "4c", 0.1424, 0.6892, 0.7578], ["H", "4c", 0.1577, 0.5119, 0.6507], ["H", "4c", 0.1585, 0.6406, 0.1246], ["H", "4c", 0.1651, 0.3188, 0.3192], ["H", "4c", 0.1735, 0.111, 0.5125], ["H", "4c", 0.1956, 0.5786, 0.9123], ["H", "4c", 0.2173, 0.3621, 0.1592], ["H", "4c", 0.2403, 0.9174, 0.5137], ["H", "4c", 0.227, 0.8696, 0.0653], ["H", "4c", 0.2546, 0.6679, 0.3261], ["O", "4c", 0.0859, 0.21, 0.4548], ["O", "4c", 0.0936, 0.9599, 0.8088], ["O", "4c", 0.1013, 0.6276, 0.5172], ["O", "4c", 0.1465, 0.8314, 0.9634], ["O", "4c", 0.2271, 0.0972, 0.5353], ["N", "4c", 0.0066, 0.8241, 0.6331], ["N", "4c", 0.1666, 0.531, 0.727], ["N", "4c", 0.2261, 0.4272, 0.8873], ["N", "4c", 0.2413, 0.7084, 0.2504]], "relaxed_in": "r²SCAN+rVV10", "starting_structure": "a measured one from the Crystallography Open Database"}, "values": {"refractive_index_at_long_wavelengths": 1.58, "electronic_permittivity": 2.51, "refractive_index_at_589_nm": 1.6, "refractive_index_at_589_nm_by_polarisation": {"at 12° from a": 1.56, "along b": 1.6, "at 22° from c": 1.64}, "birefringence_at_long_wavelengths": 0.078, "birefringence_at_589_nm": 0.082, "abbe_number": 59, "onset_of_direct_absorption_at_1_per_μm_eV": 6.58, "onset_above_band_gap_eV": 0.29, "onset_of_direct_absorption_at_10_per_μm_eV": 7.08, "direct_absorption_at_589_nm_per_μm": 0, "efficiency_of_an_ideal_solar_cell_0.5_μm_thick_by_direct_absorption_percent": 0.0}, "ground_state": {"method": "r²SCAN+rVV10", "program": "dft", "energy_above_hull_meV_per_atom": 82, "magnetic_order": "none"}, "notes_on_the_results": {"notes": ["Every transition is moved up by 1.23 eV, which makes the least direct gap 6.29 eV, as in HSE06. That is also its band gap.", "The transition across r²SCAN+rVV10's least direct gap, at Γ, is forbidden or nearly so: its Kane energy 2|p|²/m is under 0.01 eV. The first transition at that point whose mean Kane energy is 1 eV or more lies 1.08 eV higher.", "Some polarisation reaches 1 per μm at 6.50 eV, and at 6.68 eV all of them do, a spread of 0.18 eV. The first polarisation lies at 34° from c and the last along b, 90° apart.", "Up to 13 eV, the mean ε₂, smoothed by 0.1 eV, has peaks of 2.9 at 7.8 eV and 1.5 at 9.7 eV.", "The remaining notes are on the crystal's structure and ground state.", "Its volume ends 6% smaller than in the measured structure from which it began. The calculation leaves out thermal and zero-point expansion."]}, "run_times": {"this_property": ["HSE06 single point with band energies (75 atoms, 10 k-points, bands at 4 k-points): 37 s on 16 vCPUs (AMD EPYC).", "r²SCAN+rVV10 single point with independent-particle optics (75 atoms, 36 k-points, 265 bands, k·p interpolation between the k-points): 29 s on 16 vCPUs (AMD EPYC).", "r²SCAN+rVV10 single point with independent-particle optics (75 atoms, 36 k-points, 1 k-point for the optics, 113 empty bands): 26 s on 16 vCPUs (AMD EPYC).", "Together these used 25 vCPU-minutes."]}}